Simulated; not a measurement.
{"formula": "Sc2Ge2O7", "space_group": "C2/m", "property": "core-level binding energy in X-ray photoemission", "of": {"line": "Sc 2p3/2"}, "method": {"name": "HSE06 without the valence electrons' spin–orbit coupling, with a core electron taken out of one atom in a supercell of 55 atoms, and the valence electrons relaxed (ΔSCF)", "program": "dft", "known_error": "In our tests without moments, this calculation in HSE06 missed 25 measured lines of B to Ti by 0.45 eV on average, mostly on the low side."}, "notes": ["The hole leaves the supercell charged. The DFT code adds 0.66 eV for its periodic images, with the electrons' permittivity of 3.5 to 3.7 that it gives in r²SCAN.", "Counted from the valence band's top, an energy tells as much of that top as of the atom's charge, and a spectrum that is counted from the Fermi level would lie higher.", "The energies are the calculation's own, with no measured line to set their scale. In the supercell, the DFT code's search for a lower state of the electrons was off. Satellites, vibrations and surfaces are left out.", "The remaining notes are on the crystal's structure and ground state.", "The gap in r²SCAN is typically 20 to 30% too narrow, by our tests."], "structure": {"cell": {"a": 6.569, "b": 8.696, "c": 4.921, "beta": 102.68}, "sites": [["Sc", "4g", 0, 0.3093, 0], ["Ge", "4i", 0.2369, 0, 0.4039], ["O", "2c", 0, 0, 0.5], ["O", "4i", 0.4128, 0, 0.7296], ["O", "8j", 0.2382, 0.1669, 0.2046]], "relaxed_in": "r²SCAN", "starting_structure": "a calculated one from the Open Quantum Materials Database"}, "values": {"binding_energy_from_the_valence_band_top_eV": 398.14, "counted_from": "the valence band's top"}, "ground_state": {"method": "r²SCAN", "program": "dft", "energy_above_hull_meV_per_atom": 11, "magnetic_order": "none"}, "notes_on_the_results": {"notes": ["The same calculation in plain r²SCAN gives 401.16 eV. Part of that difference is the core's own, and alike in all of the element's crystals.", "The remaining notes are on the crystal's structure and ground state.", "The crystal lies 11 meV per atom above another structure of this formula, one from the Materials Project in space group Fd-3m."]}, "run_times": {"this_property": ["HSE06 single point (11 atoms, 30 k-points): 11 s on 16 vCPUs (AMD EPYC).", "r²SCAN DFPT permittivity and Born charges with their ground state (11 atoms, 80 k-points, 80-point k-mesh for the density and further k-points of its own for the field's response): 8 s on 16 vCPUs (AMD EPYC).", "pydefect, image-charge correction: 2 s on 4 vCPUs (AMD EPYC).", "HSE06 ΔSCF core-level binding energy from a ground state and a spin-polarised core-hole run (55 atoms, 6 k-points): 12 min on 16 vCPUs (AMD EPYC).", "r²SCAN single point (11 atoms, 30 k-points): 7 s on 4 vCPUs (AMD EPYC).", "r²SCAN ΔSCF core-level binding energy from a ground state and a spin-polarised core-hole run (55 atoms, 6 k-points): 54 s on 16 vCPUs (Intel Xeon).", "Together these used 3.6 vCPU-hours."]}}